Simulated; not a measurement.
{"series": "Crystals of M4F20", "what_changes": "the metal M, or the crystal's form", "about": "These values are gathered from the members' own records, and the series may have further members that aren't given here. A pair of members is compared in the methods that have both. The methods disagree on it if two put it in opposite orders, each by more than any stated margin, and it's otherwise too close to tell if one is within that margin. Signs are counted likewise. A percentage is null where the mean size is within the margin. Agreement between methods doesn't show that they're right.", "quantities": [{"quantity": "the static energy of sublimation, in kJ/mol", "methods_and_checks": ["Plane-wave PAW DFT in VASP 6.6.1, at 520 eV, without spin–orbit coupling. rev-vdW-DF2 relaxed the crystal, with its cell and in its starting symmetry unless a mode at Γ proved clearly unstable, and the free molecule. r²SCAN-D4, r²SCAN+rVV10 and, in all but the dearest crystals, PBE0-D4 are single points on those structures. The compound is taken to stay this crystal and to evaporate whole: melting, other crystal forms, the loss of a ligand and decomposition weren't calculated, so a value doesn't show that it can be sublimed. In a check against measurements, rev-vdW-DF2 met our marks for enthalpies and temperatures, but missed our mark for changes between like compounds. They're mostly halides, carbonyls, cyclopentadienyls and β-diketonates, with no amide or alkoxide. Some vibrations, single points and gases' shapes were redone after its first scores. On 69 measured crystals the enthalpy's mean error was 13% in rev-vdW-DF2, 13% in r²SCAN-D4, 19% in r²SCAN+rVV10 and 11% in PBE0-D4, with biases of +8%, +3%, +17% and +3%. Part of that is the measurements', as two of one compound differ by 13% on average, in the 39 that have several. In rev-vdW-DF2 the change between 92 like pairs was off by 14 kJ/mol (81% of its mean size), with the right sign in 40 of the 53 changes of 10 kJ/mol or more. On 29, the kelvins at which a measured pressure is reached were off by 8%, 12%, 8% and 12%, in that order of methods, and the pressures by a mean 1.0, 1.6, 1.0 and 1.7 powers of ten. For the 16 metal-organics, hypothetical packings included, log10 of the calculated pressure over the measured one averaged +1.2, +1.9, +0.1 and +2.4, and 9 M(acac)3's entropies of sublimation were 12 to 20% too high, which r²SCAN+rVV10's high enthalpies offset. Hypothetical packings were off by 24% in 25 enthalpies and 15% in 6 temperatures, in rev-vdW-DF2. The worst temperature, ZrBr4's, was off by -44%."], "members": [{"member": "Nb4F20 in C2/m, COD 1535949", "note": "Free Nb4F20 has 3 modes under 15 cm⁻¹ in size. Unless it's only a group's turning, such a mode swings too far in the harmonic model, and each may overstate the pressure two to four times. A second DFT program, our DFT code, repeated 44 early crystals' static energies on the same structures. It differed by a mean 1.5% in r²SCAN+rVV10, but was always lower in rev-vdW-DF2: by 4 to 7% for compounds with carbon, and by up to 18% for halides.", "rev-vdW-DF2": 112.8, "r²SCAN-D4": 125.9, "r²SCAN+rVV10": 165.6, "PBE0-D4": 98.5}, {"member": "Rh4F20 in P2_1/c, COD 4343680", "note": "One k-point may be too few for the crystal's vibrations (its gap is 0.1 eV, and their cell has forces of up to 0.03 eV/Å), so the entropy and its lowest modes are less sure. Free RhF5 (the monomer) has an imaginary mode, of 124i cm⁻¹, so the entropy is less sure. Free RhF5 (the monomer) has partly filled levels in rev-vdW-DF2, so its electronic state is unsure. A second DFT program, our DFT code, repeated 44 early crystals' static energies on the same structures. It differed by a mean 1.5% in r²SCAN+rVV10, but was always lower in rev-vdW-DF2: by 4 to 7% for compounds with carbon, and by up to 18% for halides.", "rev-vdW-DF2": 115.0, "r²SCAN-D4": 130.0, "r²SCAN+rVV10": 156.1, "PBE0-D4": 105.7}, {"member": "Ta4F20 in C2/m, COD 1528377", "note": "Free Ta4F20 has 3 modes under 15 cm⁻¹ in size. Unless it's only a group's turning, such a mode swings too far in the harmonic model, and each may overstate the pressure two to four times. A second DFT program, our DFT code, repeated 44 early crystals' static energies on the same structures. It differed by a mean 1.5% in r²SCAN+rVV10, but was always lower in rev-vdW-DF2: by 4 to 7% for compounds with carbon, and by up to 18% for halides.", "rev-vdW-DF2": 121.4, "r²SCAN-D4": 129.8, "r²SCAN+rVV10": 177.5, "PBE0-D4": 97.3}, {"member": "Ir4F20 in P2_1/c, hypothetical, packed as its analogue in COD 4343680", "note": "One k-point may be too few for the crystal's vibrations (its gap is 0.1 eV, and their cell has forces of up to 0.01 eV/Å), so the entropy and its lowest modes are less sure. A second DFT program, our DFT code, repeated 44 early crystals' static energies on the same structures. It differed by a mean 1.5% in r²SCAN+rVV10, but was always lower in rev-vdW-DF2: by 4 to 7% for compounds with carbon, and by up to 18% for halides.", "rev-vdW-DF2": 118.9, "r²SCAN-D4": 129.1, "r²SCAN+rVV10": 161.3, "PBE0-D4": 108.6}], "agreement": {"margin": 2.0, "all methods": {"on_each_member's_sign": {"agree": 4, "disagree": 0}, "on_each_pair's_order": {"agree": 0, "disagree": 4, "too_close_to_tell": 2}}, "r²SCAN-D4 against rev-vdW-DF2": {"on_each_member's_sign": {"agree": 4, "disagree": 0}, "on_each_pair's_order": {"agree": 3, "disagree": 0, "too_close_to_tell": 3}, "mean_difference": 11.7, "mean_absolute_difference_as_percent_of_the_mean_size": 10.0, "mean_absolute_difference_in_changes_between_members_as_percent_of_their_mean_size": 76.4}, "r²SCAN+rVV10 against rev-vdW-DF2": {"on_each_member's_sign": {"agree": 4, "disagree": 0}, "on_each_pair's_order": {"agree": 4, "disagree": 2}, "mean_difference": 48.1, "mean_absolute_difference_as_percent_of_the_mean_size": 41.1, "mean_absolute_difference_in_changes_between_members_as_percent_of_their_mean_size": 186.5}, "PBE0-D4 against rev-vdW-DF2": {"on_each_member's_sign": {"agree": 4, "disagree": 0}, "on_each_pair's_order": {"agree": 3, "disagree": 2, "too_close_to_tell": 1}, "mean_difference": -14.5, "mean_absolute_difference_as_percent_of_the_mean_size": 12.4, "mean_absolute_difference_in_changes_between_members_as_percent_of_their_mean_size": 163.0}}}, {"quantity": "the temperature at which the crystal's vapour pressure is 133 Pa, in K", "methods_and_checks": ["Plane-wave PAW DFT in VASP 6.6.1, at 520 eV, without spin–orbit coupling. rev-vdW-DF2 relaxed the crystal, with its cell and in its starting symmetry unless a mode at Γ proved clearly unstable, and the free molecule. r²SCAN-D4, r²SCAN+rVV10 and, in all but the dearest crystals, PBE0-D4 are single points on those structures. The compound is taken to stay this crystal and to evaporate whole: melting, other crystal forms, the loss of a ligand and decomposition weren't calculated, so a value doesn't show that it can be sublimed. Every method shares rev-vdW-DF2's harmonic vibrations. The crystal has no thermal expansion or disorder, which overstates the entropy of sublimation and the pressure. The gas is ideal, with one conformer and any mirror image. Above its melting point the real pressure is the liquid's, which is lower. In a check against measurements, rev-vdW-DF2 met our marks for enthalpies and temperatures, but missed our mark for changes between like compounds. They're mostly halides, carbonyls, cyclopentadienyls and β-diketonates, with no amide or alkoxide. Some vibrations, single points and gases' shapes were redone after its first scores. On 69 measured crystals the enthalpy's mean error was 13% in rev-vdW-DF2, 13% in r²SCAN-D4, 19% in r²SCAN+rVV10 and 11% in PBE0-D4, with biases of +8%, +3%, +17% and +3%. Part of that is the measurements', as two of one compound differ by 13% on average, in the 39 that have several. In rev-vdW-DF2 the change between 92 like pairs was off by 14 kJ/mol (81% of its mean size), with the right sign in 40 of the 53 changes of 10 kJ/mol or more. On 29, the kelvins at which a measured pressure is reached were off by 8%, 12%, 8% and 12%, in that order of methods, and the pressures by a mean 1.0, 1.6, 1.0 and 1.7 powers of ten. For the 16 metal-organics, hypothetical packings included, log10 of the calculated pressure over the measured one averaged +1.2, +1.9, +0.1 and +2.4, and 9 M(acac)3's entropies of sublimation were 12 to 20% too high, which r²SCAN+rVV10's high enthalpies offset. Hypothetical packings were off by 24% in 25 enthalpies and 15% in 6 temperatures, in rev-vdW-DF2. The worst temperature, ZrBr4's, was off by -44%."], "members": [{"member": "Nb4F20 in C2/m, COD 1535949", "note": "Free Nb4F20 has 3 modes under 15 cm⁻¹ in size. Unless it's only a group's turning, such a mode swings too far in the harmonic model, and each may overstate the pressure two to four times. A second DFT program, our DFT code, repeated 44 early crystals' static energies on the same structures. It differed by a mean 1.5% in r²SCAN+rVV10, but was always lower in rev-vdW-DF2: by 4 to 7% for compounds with carbon, and by up to 18% for halides.", "rev-vdW-DF2": 310.0, "r²SCAN-D4": 349.0, "r²SCAN+rVV10": 444.0, "PBE0-D4": 270.0}, {"member": "Rh4F20 in P2_1/c, COD 4343680", "note": "One k-point may be too few for the crystal's vibrations (its gap is 0.1 eV, and their cell has forces of up to 0.03 eV/Å), so the entropy and its lowest modes are less sure. Free RhF5 (the monomer) has an imaginary mode, of 124i cm⁻¹, so the entropy is less sure. Free RhF5 (the monomer) has partly filled levels in rev-vdW-DF2, so its electronic state is unsure. A second DFT program, our DFT code, repeated 44 early crystals' static energies on the same structures. It differed by a mean 1.5% in r²SCAN+rVV10, but was always lower in rev-vdW-DF2: by 4 to 7% for compounds with carbon, and by up to 18% for halides.", "rev-vdW-DF2": 362.0, "r²SCAN-D4": 412.0, "r²SCAN+rVV10": 499.0, "PBE0-D4": 331.0}, {"member": "Ta4F20 in C2/m, COD 1528377", "note": "Free Ta4F20 has 3 modes under 15 cm⁻¹ in size. Unless it's only a group's turning, such a mode swings too far in the harmonic model, and each may overstate the pressure two to four times. A second DFT program, our DFT code, repeated 44 early crystals' static energies on the same structures. It differed by a mean 1.5% in r²SCAN+rVV10, but was always lower in rev-vdW-DF2: by 4 to 7% for compounds with carbon, and by up to 18% for halides.", "rev-vdW-DF2": 327.0, "r²SCAN-D4": 350.0, "r²SCAN+rVV10": 479.0, "PBE0-D4": 259.0}, {"member": "Ir4F20 in P2_1/c, hypothetical, packed as its analogue in COD 4343680", "note": "One k-point may be too few for the crystal's vibrations (its gap is 0.1 eV, and their cell has forces of up to 0.01 eV/Å), so the entropy and its lowest modes are less sure. A second DFT program, our DFT code, repeated 44 early crystals' static energies on the same structures. It differed by a mean 1.5% in r²SCAN+rVV10, but was always lower in rev-vdW-DF2: by 4 to 7% for compounds with carbon, and by up to 18% for halides.", "rev-vdW-DF2": 364.0, "r²SCAN-D4": 397.0, "r²SCAN+rVV10": 501.0, "PBE0-D4": 330.0}], "agreement": {"margin": 5.0, "all methods": {"on_each_member's_sign": {"agree": 4, "disagree": 0}, "on_each_pair's_order": {"agree": 4, "disagree": 1, "too_close_to_tell": 1}}, "r²SCAN-D4 against rev-vdW-DF2": {"on_each_member's_sign": {"agree": 4, "disagree": 0}, "on_each_pair's_order": {"agree": 4, "disagree": 0, "too_close_to_tell": 2}, "mean_difference": 36.2, "mean_absolute_difference_as_percent_of_the_mean_size": 10.6, "mean_absolute_difference_in_changes_between_members_as_percent_of_their_mean_size": 44.2}, "r²SCAN+rVV10 against rev-vdW-DF2": {"on_each_member's_sign": {"agree": 4, "disagree": 0}, "on_each_pair's_order": {"agree": 5, "disagree": 0, "too_close_to_tell": 1}, "mean_difference": 140.0, "mean_absolute_difference_as_percent_of_the_mean_size": 41.1, "mean_absolute_difference_in_changes_between_members_as_percent_of_their_mean_size": 27.4}, "PBE0-D4 against rev-vdW-DF2": {"on_each_member's_sign": {"agree": 4, "disagree": 0}, "on_each_pair's_order": {"agree": 4, "disagree": 1, "too_close_to_tell": 1}, "mean_difference": -43.2, "mean_absolute_difference_as_percent_of_the_mean_size": 12.7, "mean_absolute_difference_in_changes_between_members_as_percent_of_their_mean_size": 59.4}}}]}